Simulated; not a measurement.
{"formula": "C9H20Cl4N4O2Si", "space_group": "P2_1", "property": "spin–orbit splittings at the band edges", "method": {"name": "r²SCAN with spin–orbit coupling", "program": "dft", "known_error": "In our tests on 11 semiconductors with no atom heavier than tellurium, r²SCAN's split-off energies were typically 5% under the measured ones (in Carrier and Wei, arXiv:cond-mat/0403409), while its gaps are usually too narrow, and its spin splittings have had only one test against measurement (Sakano et al., arXiv:1205.3005)."}, "notes": ["The bands, and so the gap, were made self-consistent with spin–orbit coupling, with no atom moved.", "Coordinates of k are in the reciprocal axes of the conventional cell.", "The remaining notes are on the crystal's structure and ground state.", "In a crystal of molecules, the gap in r²SCAN+rVV10 was typically 35 to 45% narrower than by G₀W₀ in our tests."], "caution": "The crystal's structure or ground state is in some doubt; see the notes after the results.", "structure": {"cell": {"a": 6.032, "b": 21.054, "c": 6.543, "beta": 99.34}, "sites": [["N", "2a", 0.0093, 0, 0.2825], ["N", "2a", 0.0363, 0.2321, 0.4331], ["N", "2a", 0.1226, 0.4872, 0.5534], ["N", "2a", 0.0937, 0.2947, 0.3614], ["H", "2a", -0.06, 0.3552, 0.1221], ["H", "2a", 0.146, 0.775, 0.9028], ["H", "2a", 0.0782, 0.5832, 0.4712], ["H", "2a", 0.1048, 0.9259, 0.6205], ["H", "2a", 0.1226, 0.0295, 0.6674], ["H", "2a", 0.0898, 0.6988, 0.3149], ["H", "2a", 0.1582, 0.5319, 0.2746], ["H", "2a", 0.115, 0.9629, 0.033], ["H", "2a", 0.1745, 0.4222, 0.3263], ["H", "2a", 0.2443, 0.8246, 0.7151], ["H", "2a", 0.2467, 0.2567, 0.1206], ["H", "2a", 0.3922, 0.5443, 0.6859], ["H", "2a", 0.4108, 0.4642, 0.773], ["H", "2a", 0.4624, 0.2821, 0.7317], ["H", "2a", 0.3436, 0.3338, 0.2105], ["H", "2a", 0.4932, 0.3552, 0.8692], ["H", "2a", 0.4621, 0.4838, 0.5152], ["H", "2a", 0.4258, 0.2646, 0.3629], ["H", "2a", 0.4591, 0.5594, 0.0731], ["H", "2a", 0.5401, 0.3516, 0.6101], ["Si", "2a", 0.1359, 0.3534, 0.6304], ["C", "2a", 0.1028, 0.8139, 0.7935], ["C", "2a", 0.0536, 0.5373, 0.3946], ["C", "2a", 0.032, 0.7395, 0.3935], ["C", "2a", 0.0725, 0.4234, 0.4503], ["C", "2a", 0.0176, 0.9534, 0.1569], ["C", "2a", 0.367, 0.495, 0.6388], ["C", "2a", 0.291, 0.287, 0.2567], ["C", "2a", 0.4351, 0.3334, 0.7183], ["C", "2a", 0.5031, 0.6097, 0.0703], ["O", "2a", 0.0706, 0.3968, 0.8433], ["O", "2a", 0.0375, 0.7949, 0.2988], ["Cl", "2a", 0.241, 0.1154, 0.0273], ["Cl", "2a", 0.2892, 0.6522, 0.9077], ["Cl", "2a", 0.4647, 0.1379, 0.6705], ["Cl", "2a", 0.471, 0.9518, 0.8331]], "relaxed_in": "r²SCAN+rVV10", "starting_structure": "a measured one from the Crystallography Open Database"}, "values": {"r²SCAN_gap_without_the_coupling_eV": 3.96, "r²SCAN_gap_with_the_coupling_eV": 3.95, "valence_top_at": "near k = (0.5, 0.08, −0.04)", "conduction_bottom_at": "zone-boundary point k = (0, 0, 0.5)", "valence_spin_splitting_meV": 0, "conduction_spin_splitting_meV": 0, "conduction_spin_splitting_coefficient_α_eV_Å": "under 0.05"}, "ground_state": {"method": "r²SCAN+rVV10", "program": "dft", "energy_above_hull_meV_per_atom": 410, "magnetic_order": "none"}, "notes_on_the_results": {"notes": ["Without the coupling, neither edge is a threefold level that lies clear of the other bands, so no split-off energy is given.", "Spins at the valence edge: the band's two branches lie within 1 meV of each other. The edge lies 0.048 Å⁻¹ from the zone-boundary point k = (0.5, 0, 0), where time reversal makes them meet, and 1.7 meV higher than the band there. That is more than the splitting, so the edge has been moved by something else, and no linear coefficient describes it.", "Spins at the conduction edge: the band's two branches lie within 1 meV of each other. Near the zone-boundary point k = (0, 0, 0.5) they have no splitting that is linear in k, or one with a coefficient under 0.05 eV Å. The fit gives about 0.009, which is too small to be resolved here.", "The remaining notes are on the crystal's structure and ground state.", "The crystal's relaxation moved far from the starting structure.", "Its volume ends 7% smaller than in the measured structure from which it began. The calculation leaves out thermal and zero-point expansion."]}, "run_times": {"this_property": ["r²SCAN single point, 2 runs (80 atoms): 17 s (16 k-points) and 63 s (48 k-points) on 16 vCPUs (Intel Xeon).", "r²SCAN single point with band energies, 3 runs (80 atoms, 16 k-points): from 38 s (bands at 44 k-points) to 49 s (bands at 67 k-points) on 16 vCPUs, summing to 2.2 min.", "r²SCAN+SOC single point with band energies (80 atoms, 16 k-points, with a search for the band edges over many further k-points): 2.6 min on 16 vCPUs (AMD EPYC).", "Together these used 99 vCPU-minutes."]}}